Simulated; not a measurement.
{"formula": "InZrTe2", "space_group": "P-3m1", "property": "electric field gradients and quadrupole couplings", "method": {"name": "r²SCAN+rVV10", "program": "dft", "known_error": "In our tests on 74 crystals, 83 quadrupole couplings of various elements lay typically 10% from the measured ones, and within 25% four times in five, though small ones can be far off."}, "notes": ["The gradients are for atoms at rest. Vzz is the tensor's principal value of largest size. A coupling is the size of eQVzz/h, for the isotope's tabulated quadrupole moment Q (Stone, IAEA, INDC(NDS)-0833, 2021).", "Spin–orbit coupling is left out, which can move the gradients at and beside In and Te. In our tests it moved some heavy elements' by next to nothing, and Bi's in Bi₂Se₃ by over half."], "caution": "Some of these results are doubtful; see the notes after them.", "values": {"sites": {"In": {"Vzz_1e21_V_per_m2": 0.62, "asymmetry": 0.0, "Vzz_axis": "along c", "isotope": "115In", "quadrupole_coupling_size_MHz": 11.7, "highest_NQR_line_MHz": 1.94}, "Zr": {"Vzz_1e21_V_per_m2": -3.35, "asymmetry": 0.0, "isotope": "91Zr", "quadrupole_coupling_size_MHz": 14.3, "highest_NQR_line_MHz": 4.28}, "Te": {"Vzz_1e21_V_per_m2": 8.33, "asymmetry": 0.0}}}, "structure": {"cell": {"a": 3.968, "c": 8.674}, "sites": [["In", "1a", 0, 0, 0], ["Zr", "1b", 0, 0, 0.5], ["Te", "2d", "1/3", "2/3", 0.2916]], "relaxed_in": "r²SCAN+rVV10", "starting_structure": "a calculated one from the Alexandria database"}, "ground_state": {"method": "r²SCAN+rVV10", "program": "dft", "energy_above_hull_meV_per_atom": 61, "magnetic_order": "none"}, "notes_on_the_results": {"notes": ["At In, a coarser mesh of k-points changes the gradient by 8%.", "By Löwdin's projections, In's p orbital along the axis of Vzz holds 0.41 electrons, and the two across it 0.40 each on average. These counts move charge from anions to cations, so they compare only between sites with like neighbours, and to about 0.03 electron. In our tests an imbalance of under 0.2 electron followed the gradient poorly.", "At Zr and Te, a coarser mesh of k-points may change the gradient by up to a quarter, or by 0.04 × 10²¹ V/m² where it is small."]}, "run_times": {"this_property": ["r²SCAN+rVV10 single point with electric field gradients, 2 runs (4 atoms): 11 s (4,320 k-points) and 20 s (9,000 k-points) on 16 vCPUs (AMD EPYC).", "r²SCAN+rVV10 single point (4 atoms, 1,944 k-points): 28 s on 4 vCPUs (AMD EPYC).", "Together these used 10 vCPU-minutes."]}}